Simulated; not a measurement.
{"formula": "LiAuCl4", "space_group": "C2/c", "property": "band gap", "method": {"name": "HSE06, without phonons or spin–orbit coupling, but for the values that name the coupling", "program": "dft", "known_error": "In our one test on a compound with trivalent Cu, Ag or Au, the mixed-valent AgO, HSE06's gap was a few tenths of an eV narrower than the measured one, though it often overstates other metals' gaps between d levels."}, "notes": ["If this gap lies between the filled and the empty d levels of Au, excitations within that shell can absorb light far below it.", "HSE06's band edges were sought on its k-mesh, at points where the ground state's bands lie at or near their edges, and where its own levels pointed to a narrower gap. So a place that symmetry doesn't fix is usually taken from those bands, and is only rough.", "The change that spin–orbit coupling makes to the gap is from HSE06 made self-consistent with it.", "Coordinates of k are in the reciprocal axes of the conventional cell."], "caution": "The crystal's structure or ground state is in some doubt; see the notes after the results.", "values": {"band_gap_eV": 3.07, "gap_type": "indirect", "valence_top_at": "zone-boundary point k = (1, 0, 0)", "conduction_bottom_at": "near k = (0.99, 0.04, −0.4)", "least_direct_gap_eV": 3.15, "least_direct_gap_at": "near k = (0.95, 0.19, 0.15)", "band_gap_with_spin_orbit_eV": 3.08, "least_direct_gap_with_spin_orbit_eV": 3.15}, "structure": {"cell": {"a": 9.883, "b": 8.013, "c": 7.656, "beta": 94.14}, "sites": [["Li", "4e", 0, 0.5072, 0.25], ["Au", "4c", 0.25, 0.25, 0], ["Cl", "8f", 0.0181, 0.2774, 0.0066], ["Cl", "8f", 0.2489, 0.4614, 0.7958]], "relaxed_in": "r²SCAN", "starting_structure": "a guess, made by putting other elements into another crystal's structure, and relaxing or resizing it with learned potentials"}, "ground_state": {"method": "r²SCAN", "program": "dft", "energy_above_hull_meV_per_atom": 0, "band_gap_eV": 2.07, "band_gap_with_spin_orbit_eV": 2.05, "magnetic_order": "none"}, "notes_on_the_results": {"notes": ["In hindsight, the test on AgO probably shows no error of HSE06's.", "The remaining notes are on the crystal's structure and ground state.", "Only estimates put some other structures of this formula higher, so one may still be lower. They rest partly on a stored DFT result in the DFT code's r²SCAN+rVV10, shifted by a fit to the scale of the DFT code's r²SCAN, and partly on structures that a learned potential relaxed, and DFT didn't."]}, "run_times": {"this_property": ["HSE06 single point with band energies, 2 runs (12 atoms): 20 s (32 k-points, bands at 2 k-points) and 32 s (18 k-points, bands at 3 k-points) on 16 vCPUs (Intel Xeon).", "HSE06+SOC single point with band energies (12 atoms, 18 k-points, bands at 3 k-points): 66 s on 16 vCPUs (AMD EPYC).", "Together these used 31 vCPU-minutes."]}}